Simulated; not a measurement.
{"formula": "Zr3Al2O", "space_group": "P4_132", "property": "optical response and colour of a metal", "method": {"name": "r²SCAN", "program": "dft", "known_error": "In our tests on 21 metals, its reflectance near 633 nm missed the measured one by 4 percentage points in the median, but by 19 to 28 in copper, TiN and AuAl₂, and in an earlier test by 38 in VN."}, "notes": ["The spectrum is that of independent particles, without local fields or spin–orbit coupling. The free electrons' damping isn't calculated, but taken as 0.1 eV. The transitions between bands are smeared by 0.1 eV, and their lifetimes, which would smooth peaks and dips, are left out.", "A reflectance is a flat surface's at normal incidence, and the colour is that of its mirror reflection in daylight. They and ε are means over polarisations. The film is free-standing and has that mean ε, and the sunlight is AM1.5G. The sphere is far smaller than the wavelength, and a value for a range is a mean over photon energy.", "The lowest plasmon is taken as the first energy at which ε₁ rises through zero with an ε₂ under 2, or under 5 if that zero is sharp. The strongest peak of energy loss can lie far higher. Over 8 eV ε₁ often grazes zero, so the plasmon can be many eV wide, and another zero could have counted. Its energy hasn't been tested against measurement."], "structure": {"cell": {"a": 7.368}, "sites": [["Zr", "12d", 0.125, 0.2055, 0.4555], ["Al", "8c", 0.0722, 0.0722, 0.0722], ["O", "4a", 0.375, 0.375, 0.375]], "relaxed_in": "r²SCAN", "starting_structure": "a calculated one from the Alexandria database"}, "values": {"unscreened_plasma_energy_of_free_electrons_eV": 1.73, "lowest_plasmon_eV": 16.45, "interband_onset_eV": null, "reflectance_percent": {"450 nm": 50, "550 nm": 51, "633 nm": 52, "650 nm": 53}, "permittivity_at_633_nm": {"ε1": 2.6, "ε2": 20}, "interband_ε2": {"0.5 eV": 55, "0.75 eV": 37, "1 eV": 39, "1.25 eV": 31, "1.5 eV": 26, "2 eV": 20, "3 eV": 18, "5 eV": 9.4}, "colour_CIELAB": {"L*": 77, "a*": 0, "b*": 1, "C*": 1}, "sunlight_absorbed_by_an_opaque_piece_percent": 45, "daylight_through_a_10_nm_film_percent": 23, "absorption_of_a_small_sphere_in_water_um2_per_um3": {"400 to 700 nm": 13, "700 to 1350 nm": 4.9}, "mean_interband_ε2_from_800_to_2500_nm": 36}, "ground_state": {"method": "r²SCAN", "program": "dft", "energy_above_hull_meV_per_atom": 4, "magnetic_order": "none"}, "notes_on_the_results": {"notes": ["The mean ε₁ first rises through zero at 0.53 eV, but with an ε₂ of 54 that is too damped to count as a plasmon. The lowest zero that is sharp, or has little loss, is the plasmon at 16.45 eV.", "The mean ε₂ of the transitions between bands is already over 1 at 0.3 eV, the lowest energy that is looked at, so no onset is given. A clear window, in which it stays under 1 just above the plasmon, is looked for only where the plasmon lies under 5 eV.", "The absorption of a small sphere of it in water has no strong, clear peak between 0.5 and 5 eV, but rises to 54 μm² per μm³ by 5 eV. The sphere's plasmon needs ε₁ near −3.5 and a small ε₂."]}, "run_times": {"this_property": ["r²SCAN single point with independent-particle optics (24 atoms, 256 k-points, 179 empty bands): 67 min on 4 vCPUs (AMD EPYC)."]}}